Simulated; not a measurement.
{"formula": "Zr4IrPd", "space_group": "Cmmm", "property": "relaxed structure and formation energy", "method": {"name": "r²SCAN", "program": "dft", "known_error": "On alloys and other crystals with few anions or none in our tests, it missed measured formation enthalpies by 0.05 eV per atom and volumes by 1.5% on average. Its competing phases and elements may have used any of our builds. Put on one zero, their energies agreed within 0.13 meV per atom in nine of ten, but about one magnetic run in fifty ended in another state."}, "notes": ["A learned potential took the relaxation's first steps, and DFT finished it. No distortion of lower symmetry was looked for, except any that an order of spins or orbitals brings, so the crystal may be unstable against one.", "The values with spin–orbit coupling rest on a further run, with no atom moved. All the others leave it out.", "The hull is built from a list of measured and predicted phases of these elements, in the same method. Most of those were relaxed by a learned potential and then loosely by DFT, which in a few left the potential's cell as it was.", "In our tests the cohesive energies of 22 transition metals missed by 0.4 eV per atom on average, and a compound carries its elements' errors in proportion.", "The states at the Fermi level are averaged over about 0.1 eV.", "A label such as Zr1 counts that element's sites, in the structure's order.", "The formation energy is relative to ω-Zr (lower in r²SCAN than its usual form), fcc Ir and fcc Pd (ferromagnetic in r²SCAN, unlike the real metal; the moments lower that metal by about 10 meV per Pd atom).", "Our list of phases has no other structure of this formula, so none was compared."], "values": {"formation_energy_eV_per_atom": -0.596, "energy_above_hull_meV_per_atom": 31, "cohesive_energy_eV_per_atom": 6.26, "band_gap_eV": 0.0, "states_at_fermi_level_per_eV_per_atom": 0.59, "unenhanced_sommerfeld_coefficient_mJ_per_K2_per_mol_of_atoms": 1.38, "density_g_per_cm3": 9.36, "volume_Å3_per_atom": 19.63, "magnetic_order": "none", "formation_energy_with_spin_orbit_eV_per_atom": -0.592, "band_gap_with_spin_orbit_eV": 0.0, "states_at_fermi_level_with_spin_orbit_per_eV_per_atom": 0.59, "dimensions_of_bonding": 3, "is_polar": false, "nearest_neighbours_Å": {"Zr–Ir": 2.86, "Zr–Pd": 2.87}, "neighbours": {"Zr1": "2 Pd at 2.88 Å, 2 Ir at 2.88 Å and 9 Zr (2 at 3.09, 2 at 3.10 and 5 at 3.32 Å)", "Zr2": "2 Ir at 2.86 Å, 2 Pd at 2.87 Å and 9 Zr at 3.10 to 3.32 Å", "Ir": "8 Zr (4 at 2.86 and 4 at 2.88 Å) and 4 Pd at 3.32 Å", "Pd": "8 Zr (4 at 2.87 and 4 at 2.88 Å) and 4 Ir at 3.32 Å"}, "lowest_mixture_of_other_formulas": [{"formula": "Zr2Ir", "space_group": "Pnma", "share_of_atoms": 0.5, "formation_energy_eV_per_atom": -0.765, "structure_is_from": "Alexandria"}, {"formula": "Zr2Pd", "space_group": "I4/mmm", "share_of_atoms": 0.5, "formation_energy_eV_per_atom": -0.49, "structure_is_from": "the Materials Project"}], "energy_above_that_mixture_meV_per_atom": 31}, "structure": {"cell": {"a": 4.705, "b": 10.66, "c": 4.696}, "sites": [["Zr", "4i", 0, 0.3443, 0], ["Zr", "4j", 0, 0.1537, 0.5], ["Ir", "2a", 0, 0, 0], ["Pd", "2c", 0.5, 0, 0.5]], "relaxed_in": "r²SCAN", "before_relaxation": {"source": "a calculated one from the Open Quantum Materials Database", "space_group": "Cmmm", "cell": {"a": 4.726, "b": 10.667, "c": 4.719}, "sites": [["Zr", "4i", 0, 0.3443, 0], ["Zr", "4j", 0, 0.1542, 0.5], ["Ir", "2a", 0, 0, 0], ["Pd", "2c", 0.5, 0, 0.5]]}}, "notes_on_the_results": {"notes": ["No lower state came from starting with parallel spins."]}, "run_times": {"relaxation_and_ground_state": ["The learned potential PET-MAD, first guess at the structure, which DFT may not use (6 atoms): 15 s on 4 vCPUs (AMD EPYC).", "r²SCAN single point, 5 runs (6 atoms): from 10 s (256 k-points, light settings) to 19 s (256 k-points, spin-polarised, light settings) on 4 vCPUs (AMD EPYC), summing to 67 s.", "r²SCAN relaxation (6 atoms, 320 k-points, 5 steps): 16 s on 4 vCPUs (AMD EPYC).", "r²SCAN single point with band energies (6 atoms, 420 k-points, bands at 324 k-points): 8 s on 16 vCPUs (AMD EPYC).", "r²SCAN single point with density of states (6 atoms, 162 k-points, 1,296-point k-mesh for the density of states): 12 s on 4 vCPUs (AMD EPYC).", "r²SCAN+SOC single point with density of states (6 atoms, 162 k-points, 1,296-point k-mesh for the density of states): 18 s on 16 vCPUs (AMD EPYC).", "Together these used 14 vCPU-minutes."]}}